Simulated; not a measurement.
{"formula": "Fe2Pd6Cu", "space_group": "Fmmm", "property": "electric field gradients and quadrupole couplings", "method": {"name": "r²SCAN", "program": "our DFT code", "known_error": "In our tests on 74 crystals, none a known magnet or with a U, 83 quadrupole couplings lay typically 10% from the measured ones, but small ones can be far off, and in four salts with nearly degenerate d orbitals Fe's Mössbauer splittings were mostly 1.6 to 3 times too large."}, "notes": ["The gradients are for atoms at rest. Vzz is the tensor's principal value of largest size. A coupling is the size of eQVzz/h, for the isotope's tabulated quadrupole moment Q (Stone, IAEA, INDC(NDS)-0833, 2021). A site's number counts its element's sites in the structure's order.", "The gradients are those of the magnetic state, whose order, uneven filling of the orbitals or slight distortion can give a site a gradient or an asymmetry that the structure's symmetry forbids. Where it makes a site's atoms differ, the largest is given. An NQR line leaves out the hyperfine field of that order, which would split it.", "The remaining notes are on the crystal's structure and ground state.", "r²SCAN can give a metal moments that are too large, or that the real one lacks, and can choose the wrong order."], "caution": "Some of these results are doubtful; see the notes after them.", "structure": {"cell": {"a": 3.986, "b": 10.681, "c": 11.931}, "sites": [["Fe", "8i", 0, 0, 0.3409], ["Pd", "8h", 0, 0.3406, 0], ["Pd", "16m", 0, 0.1536, 0.1688], ["Cu", "4a", 0, 0, 0]], "relaxed_in": "r²SCAN", "starting_structure": "a calculated one from the Alexandria database"}, "values": {"sites": {"Fe": {"Vzz_1e21_V_per_m2": -0.72, "asymmetry": 0.97}, "Pd1": {"Vzz_1e21_V_per_m2": -2.74, "asymmetry": 0.01, "isotope": "105Pd", "quadrupole_coupling_size_MHz": 43.7, "highest_NQR_line_MHz": 13.1}, "Pd2": {"Vzz_1e21_V_per_m2": 2.39, "asymmetry": 0.76, "isotope": "105Pd", "quadrupole_coupling_size_MHz": 38.1, "highest_NQR_line_MHz": 10.5}, "Cu": {"Vzz_1e21_V_per_m2": -1.51, "asymmetry": 0.04, "Vzz_axis": "along b", "isotope": "63Cu", "quadrupole_coupling_size_MHz": 8.02, "highest_NQR_line_MHz": 4.01}}}, "ground_state": {"method": "r²SCAN", "program": "our DFT code", "energy_above_hull_meV_per_atom": 0, "magnetic_order": "ferromagnetic"}, "notes_on_the_results": {"notes": ["By Löwdin's projections, Cu's d orbitals hold 9.75 electrons, and dxy + dx²−y² − (dxz + dyz)/2 − dz² is −0.02, with z along the axis of Vzz. These counts move charge from anions to cations, so they compare only between sites with like neighbours, and to about 0.03 electron. A positive imbalance makes Vzz more positive, but uneven p orbitals, which aren't counted, often outweigh it.", "The gradient at Pd1 and Pd2 is what is left of large parts that cancel. In our repeats of gradients over 0.3 × 10²¹ V/m² that passed our other checks, our DFT code's and VASP's sizes differed by over a quarter at 3 of 36 sites of Pd and 12 of 55 of Pt.", "At Fe, Pd1 and Pd2, a coarser mesh of k-points may change the gradient by up to a quarter, or by 0.04 × 10²¹ V/m² where it is small.", "Where the asymmetry is near 1, Vzz's sign and axis say little."]}, "run_times": {"this_property": ["Our DFT code, r²SCAN single point with electric field gradients, 2 runs (9 atoms, spin-polarised): 81 s (1,536 k-points) and 2.7 min (3,000 k-points) on 16 vCPUs (AMD EPYC).", "Our DFT code, r²SCAN single point (9 atoms, 1,296 k-points, spin-polarised): 91 s on 16 vCPUs (AMD EPYC).", "Together these used 89 vCPU-minutes."]}}